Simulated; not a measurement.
{"formula": "NbNi3Pd2", "space_group": "Cmmm", "property": "orbital make-up of the electronic states", "method": {"name": "r²SCAN, with Löwdin's projections of the states", "program": "our DFT code", "known_error": "In our tests on 61 crystals, our DFT code and VASP agreed within 0.05 eV on a centre and 1 point on a share nine times in ten, but another choice of orbitals often changes a share by 10 to 60% of itself, and typically moves a centre by 0.1 eV, or by 0.3 for an early metal's d and 0.7 for a metal's p."}, "notes": ["Our DFT code projects the states on free atoms' orbitals, made orthogonal by Löwdin's method, and our own script averages over energy, so counts and shares are approximate.", "A shell's centre is the mean energy of the middle 80% of its filled states, over all its element's atoms, and its marks are the means around their 10% and 90% points. Its count includes its share of the bonds, so a formally empty shell has one too.", "Energies are from the Fermi level, and states are counted down to −12 eV, or −17 for Nb 4d. A shell may have gaps between its marks, so its centre is a mean and needn't be a level. Weight in a distant band can pull a mark far out, and the centre too.", "Densities of states are of both spins, and are converged to about 5%, except beside narrow peaks and in dips. Those at the Fermi level are averaged over about 0.1 eV, so beside a steep edge they take in its tail.", "The rest of the states lies in shells that aren't named, such as most elements' outer s, or in no orbital, as between the atoms. Most metals' empty p shells aren't projected on, so their neighbours' counts and shares take in part of that weight."], "structure": {"cell": {"a": 3.806, "b": 11.273, "c": 3.65}, "sites": [["Nb", "2a", 0, 0, 0], ["Ni", "2c", 0.5, 0, 0.5], ["Ni", "4j", 0, 0.1633, 0.5], ["Pd", "4i", 0, 0.3365, 0]], "relaxed_in": "r²SCAN", "starting_structure": "a calculated one from the Alexandria database"}, "values": {"filled_shells": {"Nb 4d": {"electrons_per_atom": 4.2, "centre_eV": -3.41, "lower_mark_eV": -5.5, "upper_mark_eV": -1.1}, "Ni 3d": {"electrons_per_atom": 8.8, "centre_eV": -1.78, "lower_mark_eV": -3.8, "upper_mark_eV": -0.6}, "Pd 4d": {"electrons_per_atom": 9.3, "centre_eV": -3.64, "lower_mark_eV": -5.3, "upper_mark_eV": -1.2}}, "states_at_the_fermi_level_per_eV_per_atom": 0.6, "mean_states_per_eV_per_atom_in_ranges_from_the_fermi_level": {"−1.5 to 0 eV": 1.65, "−0.3 to 0 eV": 0.76, "0 to 0.3 eV": 0.59, "0 to 1.5 eV": 0.72}, "shares_at_the_fermi_level_percent": {"Ni 3d": 46, "Nb 4d": 19, "Pd 4d": 18, "the rest": 17}, "states_at_the_fermi_level_per_eV_per_atom_of_its_element": {"Nb 4d": 0.67, "Ni 3d": 0.55, "Pd 4d": 0.32}}, "ground_state": {"method": "r²SCAN", "program": "our DFT code", "energy_above_hull_meV_per_atom": 111, "magnetic_order": "none"}, "notes_on_the_results": {"notes": ["Within 1.5 eV of the Fermi level the density of states, per eV and atom and averaged over about 0.1 eV, is highest (2.69) at −1.10 eV. It stays above half of that from −2.73 to −0.78 eV, which reaches beyond those 1.5 eV. Within 1.5 eV of the Fermi level it is lowest (0.40) at +0.45 eV."]}, "run_times": {"this_property": ["Our DFT code, r²SCAN single point with density of states (6 atoms, 10×10×10 k-mesh, 18×18×18 k-mesh for the density of states): 42 s on 16 vCPUs (Intel Xeon)."]}}